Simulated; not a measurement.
{"formula": "NH4SCN", "space_group": "P2_1/c", "property": "effective masses", "method": {"name": "r²SCAN+rVV10 without spin–orbit coupling or phonons, as the bare bands' conductivity masses, averaged over each edge's carriers at 300 K", "program": "The DFT code and BoltzTraP2 26.3.1"}, "notes": ["A carrier's mass is the harmonic mean over directions.", "The distance to the next band is the least at one k-point, among the states within 0.1 eV of the edge.", "Coordinates of k are in the reciprocal axes of the conventional cell.", "The remaining notes are on the crystal's structure and ground state.", "A real form can lie above another if it is made at high pressure or temperature. DFT can also misrank two forms, as r²SCAN puts rutile above anatase, and hcp Co above bcc.", "In a crystal of molecules, the gap in r²SCAN+rVV10 was typically 35 to 45% narrower than by G₀W₀ in our tests."], "caution": "Some of these results are doubtful; see the notes after them.", "structure": {"cell": {"a": 4.028, "b": 6.985, "c": 13.074, "beta": 96.66}, "sites": [["C", "4e", 0.069, 0.1694, 0.1136], ["H", "4e", 0.3094, 0.5344, 0.0877], ["H", "4e", 0.3147, 0.736, 0.6292], ["H", "4e", 0.3795, 0.1125, 0.326], ["H", "4e", 0.4027, 0.1896, 0.4487], ["N", "4e", 0.1337, 0.2106, 0.5558], ["N", "4e", 0.4594, 0.6508, 0.1102], ["S", "4e", 0.0214, 0.505, 0.3056]], "relaxed_in": "r²SCAN+rVV10", "starting_structure": "a measured one from the Crystallography Open Database"}, "values": {"electron_mass_mₑ": 1.2, "electron_masses_by_direction_mₑ": {"along b": 0.74, "at 32° from [10−1]": 1.5, "at 24° from [101]": 2.6}, "electron_density_of_states_mass_mₑ": 2.0, "effective_density_of_conduction_states_at_300_K_per_cm3": 7.2e+19, "conduction_bottom_at": "near k = (0, 0.47, 0)", "distance_to_the_next_conduction_band_eV": 0.0, "hole_mass_mₑ": 3.7, "hole_masses_by_direction_mₑ": {"at 7° from a": 2.1, "along b": 5.3, "at 7° from the normal to the ab plane": 7.3}, "hole_density_of_states_mass_mₑ": 5.1, "effective_density_of_valence_states_at_300_K_per_cm3": 2.9e+20, "valence_top_at": "Γ", "distance_to_the_next_valence_band_eV": 0.0}, "ground_state": {"method": "r²SCAN+rVV10", "program": "dft", "energy_above_hull_meV_per_atom": 55, "magnetic_order": "none"}, "notes_on_the_results": {"notes": ["The remaining notes are on the crystal's structure and ground state.", "Another structure of this formula, a measured one (COD 8103728) in space group Pnma, made of separate CH₄N₂S molecules, lies 35 meV per atom below the crystal."], "on_the_method": {"known_error": "We have no test on crystals of molecules or on bands as narrow as its holes', whose masses depend strongly on the functional, and whose real carriers often hop as small polarons."}}, "run_times": {"this_property": ["r²SCAN+rVV10 single point with band energies, 7 runs (32 atoms, 30 k-points): from 5 s (bands at 1 k-point) to 36 s (bands at 320 k-points) on 16 vCPUs (Intel Xeon), summing to 1.9 min.", "BoltzTraP2, band interpolation and Boltzmann transport (32 atoms, 10 bands, 655 irreducible k-points): 36 s on 4 vCPUs (AMD EPYC).", "Together these used 34 vCPU-minutes."]}}